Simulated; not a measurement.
{"material": "amorphous Hf₄₂La₃₁Al₁₅Zr₁₂ oxide", "nominal_atomic_percent": {"Al": 5.42, "Hf": 15.16, "La": 11.19, "O": 63.9, "Zr": 4.33}, "how_its_cells_were_made": "The learned potential PET-MAD-S 1.6 cooled 6 melts of about 99 atoms (starting temperature 4100 to 4500 K) at 90 to 99 K/ps, with its pressure corrected to DFT's, to 45% of their starting temperature, and then to 300 K in a few ps. VASP, in r²SCAN+rVV10 without spin, then relaxed each glass's atoms and volume at 0 K. Springs kept the hot anions from pairing. So fast a quench leaves more disorder than a real glass has, and the composition may really crystallise or unmix.", "cell": "Number 2 of 6. One cell's values scatter about the glass's.", "atoms_in_the_cell": {"Al": 5, "Hf": 15, "La": 11, "O": 64, "Zr": 5}, "structure": {"method": "A learned potential's quench, last relaxed in r²SCAN+rVV10 by our DFT code.", "cubic_cell_side_angstrom": 10.987, "positions_angstrom": {"Al": [[0.87, 7.74, 3.83], [7.53, 6.65, 7.09], [2.42, 5.63, 1.02], [10.5, 9.12, 1.74], [3.73, 3.87, 6.95]], "Hf": [[7.19, 0.84, 9.16], [1.5, 0.38, 0.34], [10.32, 5.7, 1.25], [3.83, 7.97, 2.11], [1.26, 4.71, 6.05], [7.24, 2.58, 3.71], [7.39, 3.54, 10.93], [9.33, 2.92, 6.73], [2.35, 10.62, 3.37], [4.94, 0.68, 5.89], [8.8, 0.6, 1.57], [6.08, 6.01, 2.41], [9.92, 10.66, 4.82], [1.78, 7.58, 9.81], [7.06, 9.38, 7.1]], "La": [[1.53, 1.03, 6.64], [3.83, 3.52, 3.44], [6.86, 9.14, 3.68], [7.57, 8.59, 10.86], [9.66, 5.8, 9.01], [4.34, 7.49, 5.98], [9.13, 5.99, 4.61], [5.15, 0.74, 1.23], [5.26, 6.26, 9.61], [3.55, 3.02, 10.17], [0.19, 2.8, 3.13]], "O": [[5.09, 7.41, 3.67], [5.46, 9.8, 5.44], [7.71, 6.98, 3.0], [9.67, 9.76, 0.3], [4.92, 2.83, 6.18], [7.48, 7.55, 8.62], [7.19, 4.65, 9.25], [5.23, 8.73, 7.82], [9.01, 6.82, 0.23], [1.42, 2.53, 10.82], [1.86, 3.24, 4.62], [3.22, 5.38, 10.44], [2.47, 8.43, 3.75], [2.26, 7.41, 0.99], [4.16, 9.92, 2.41], [10.35, 3.39, 8.41], [7.81, 2.42, 8.08], [6.23, 4.34, 3.55], [9.44, 4.09, 0.05], [8.66, 1.45, 10.51], [7.61, 2.98, 5.61], [4.67, 4.1, 8.41], [5.6, 7.62, 1.05], [10.77, 7.46, 2.43], [0.57, 5.82, 7.54], [5.87, 5.88, 7.14], [10.67, 1.32, 1.18], [8.99, 1.38, 3.55], [9.53, 4.61, 2.79], [3.36, 0.45, 10.49], [6.98, 7.73, 5.8], [5.73, 1.37, 3.92], [10.09, 1.21, 6.24], [7.42, 2.25, 1.67], [1.34, 9.54, 10.19], [0.14, 9.94, 7.21], [10.93, 8.83, 4.86], [6.36, 5.01, 0.69], [2.46, 1.12, 2.08], [1.17, 4.74, 1.91], [6.02, 2.18, 10.19], [5.88, 10.42, 10.03], [8.16, 10.1, 5.53], [9.42, 9.96, 2.89], [0.75, 6.43, 4.97], [4.34, 2.91, 1.36], [3.61, 0.25, 7.52], [9.36, 7.27, 6.75], [0.59, 6.02, 10.62], [6.32, 0.31, 7.41], [8.37, 10.13, 8.71], [2.15, 3.24, 7.37], [0.72, 0.49, 4.29], [10.82, 7.95, 8.93], [3.74, 8.21, 9.96], [8.27, 5.02, 6.88], [3.21, 0.57, 4.94], [2.26, 7.89, 7.7], [1.06, 9.93, 1.85], [0.31, 0.73, 9.42], [7.16, 10.39, 1.53], [3.29, 5.23, 5.93], [3.84, 5.71, 2.23], [10.43, 3.98, 5.4]], "Zr": [[10.45, 9.93, 9.11], [10.54, 2.5, 10.2], [6.52, 3.9, 7.36], [4.14, 9.96, 9.08], [0.33, 7.84, 6.81]]}}, "density": {"method": "The volume that VASP's r²SCAN+rVV10 gave after the learned potential's quench.", "known_error": "It was 4% from the measured density (root mean square) in 45 oxide glasses and dense films.", "g_per_cm3": 7.29}, "thermal_conductivity": {"method": "Calculated by the harmonic theory of Allen and Feldman, in r²SCAN+rVV10 without spin, by our plane-wave PAW DFT code. That relaxed the cell's atoms again at its volume, to 0.003 eV/Å, and found its force constants by perturbation theory, at 500 eV and Γ. They were interpolated to 4×4×4 wavevectors, with the long-ranged forces of the Born charges. A mode's diffusivity sums its couplings to the others by the heat flux, and we gave that sum's delta function a Gaussian's standard deviation of 1.1 meV, which is four spacings of the lower half of the modes. The modes have Bose–Einstein statistics, and the structure is frozen at every temperature. Anharmonicity, the long free paths of sound waves, any electrons' heat and a film's interfaces are left out.", "known_error": "It usually reads low, and it failed its check on films. For about 55 bulk oxide glasses at room temperature, it gave a median 0.8 of the measured value, and 0.65 to 1.1 for eight in ten. About a quarter of those were measured as diffusivities, which we multiplied by our own heat capacities. For 19 oxide and nitride films the median was 0.8 too, but that range was 0.5 to 1.6, and it predicted the changes between one laboratory's films no better than assuming none. In–Zn and In–Ga–Zn oxides read 0.45 to 0.75, and no oxide of Hf or Zr could be checked. Other temperatures are nearly unchecked, and the cold values can be much lower still, as Si₃N₄'s was at 100 K.", "at_300_k_w_per_m_k": 0.802, "along_x_y_and_z_at_300_k_w_per_m_k": [0.855, 0.79, 0.762], "by_temperature_w_per_m_k": {"100 K": 0.399, "150 K": 0.552, "200 K": 0.665, "250 K": 0.745, "300 K": 0.802, "400 K": 0.873, "500 K": 0.913, "600 K": 0.937}}, "dielectric_response": {"method": "Perturbation theory in r²SCAN+rVV10 by our DFT code, on a shifted 2×2×2 mesh, with the ions' part from the harmonic modes at Γ. One soft mode can dominate that part in a cell.", "known_error": "These weren't themselves checked against measurements. In 356 oxide cells both constants were a median 2% above those of a method in VASP, whose static constant erred by about 25% against measured oxides. That one was 1.6 to 1.8 times too high for five of nine films with much La or Zr, and only 0.4 to 0.6 of the four highest measured constants, those of Nb₂O₅, SrTa₂O₆, LaLuO₃ and a bismuth borate.", "electronic_dielectric_constant": 4.25, "static_dielectric_constant": 23.5, "mean_born_charges_e": {"Al": 2.83, "Hf": 5.0, "La": 4.24, "O": -2.51, "Zr": 4.99}}, "run_times": ["r²SCAN+rVV10 relaxation, perturbation theory with a field and Allen–Feldman sums in our DFT code (100 atoms): 740 s on 16 vCPUs (AMD EPYC)."]}